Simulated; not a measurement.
{"formula": "Ta6WAl", "space_group": "Pm-3", "property": "plasma frequency and Fermi velocity", "method": {"name": "r²SCAN", "program": "The DFT code and BoltzTraP2 26.3.1", "known_error": "In our tests on 28 metals, its plasma frequencies missed the measured ones by 13% in the median and were mostly too high, most of all in the magnets Fe and FeSn, at 1.7 and 2.6 times the measured."}, "notes": ["BoltzTraP2 interpolated the bands from 589 irreducible k-points. The sums over the Fermi surface are at 300 K, without spin–orbit coupling. The plasma frequency is Drude's, unscreened. All electrons are taken to have one mean free path λ, which isn't calculated. Correlations that make electrons heavier are left out."], "values": {"plasma_frequency_eV": 3.17, "rms_fermi_velocity_1e5_m_per_s": 2.82, "resistivity_times_mean_free_path_1e-16_ohm_m2": 15.1}, "structure": {"cell": {"a": 5.194}, "sites": [["Ta", "6f", 0.2467, 0, 0.5], ["W", "1a", 0, 0, 0], ["Al", "1b", 0.5, 0.5, 0.5]], "relaxed_in": "r²SCAN", "starting_structure": "a calculated one from the Alexandria database"}, "ground_state": {"method": "r²SCAN", "program": "dft", "energy_above_hull_meV_per_atom": 40, "magnetic_order": "none"}, "notes_on_the_results": {"notes": ["On their own k-mesh, these sums have 0.84 states per eV and atom at the Fermi level."]}, "run_times": {"this_property": ["r²SCAN single point with band energies, 2 runs (8 atoms, 432 k-points): 10 s (bands at 45 k-points) and 13 s (bands at 90 k-points) on 4 vCPUs (AMD EPYC).", "r²SCAN single point with band energies, 5 runs (8 atoms, 432 k-points): from 9 s (bands at 589 k-points) to 12 s (bands at 320 k-points) on 16 vCPUs (AMD EPYC), summing to 52 s.", "BoltzTraP2, band interpolation and Boltzmann transport, 4 runs (8 atoms): from 3 s (7 bands, 90 irreducible k-points) to 6 s (7 bands, 589 irreducible k-points) on 4 vCPUs (AMD EPYC), summing to 17 s.", "Together these used 17 vCPU-minutes."]}}